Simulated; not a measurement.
{"formula": "EuTiO3", "space_group": "I4/mcm", "property": "magnetic ground state among collinear orders", "method": {"name": "r²SCAN", "program": "dft", "known_error": "On compounds whose moments are Eu's in our tests, it told rightly whether a magnet has a net moment or is an antiferromagnet in 40 of 65, gave a net moment to 25 of the 51 antiferromagnets, and gave moments to all 6 that have no magnetic order. Its competing phases and elements may have used any of our builds. Put on one zero, their energies agreed within 0.13 meV per atom in nine of ten, but about one magnetic run in fifty ended in another state."}, "notes": ["The moments are spins alone, and a site's is that within a sphere whose radius is about 0.4 of its atom's shortest bond.", "r²SCAN can make the volume of a compound of divalent Eu 5% too small.", "r²SCAN can choose the wrong magnetic order in a metal."], "caution": "Some of these results are doubtful; see the notes after them.", "values": {"magnetic_order": "antiferromagnetic", "kind_of_order_is_decided_in_this_method": true, "net_moment_μB_per_formula_unit": 0.0, "site_moments_μB": {"Eu": [6.59, -6.59]}, "list_of_orders": [{"order": "the ground state's order (spins opposed in all of the Eu–Eu pairs at 3.87 Å, all at 3.93 Å, none at 5.47 Å and none at 5.52 Å)", "energy_meV_per_magnetic_atom": -5.6}, {"order": "parallel spins", "energy_meV_per_magnetic_atom": 0}, {"order": "spins opposed in none of the Eu–Eu pairs at 3.87 Å, all at 3.93 Å, none at 5.47 Å and all at 5.52 Å", "energy_meV_per_magnetic_atom": 2.1}, {"order": "spins opposed in half of the Eu–Eu pairs at 3.87 Å, all at 3.93 Å, all at 5.47 Å and half at 5.52 Å", "energy_meV_per_magnetic_atom": 2.8}]}, "measured": ["The measured magnetic order of its Eu atoms is antiferromagnetic, in a G-type pattern, at low temperature (quoted by Bussmann-Holder et al., Scientific Reports, 2017).", "A real order can be non-collinear, or repeat over a longer distance than any of the few arrangements that are calculated.", "Measured: saturation moment per atom 1.346 μB (perovskite, slightly tetragonal at low temperature, powder, SQUID magnetometry).", "Measured: saturation moment per atom 1.386 μB (powder, in a saturating field, 1.3 K, saturation magnetisation above 1.4 T)."], "structure": {"cell": {"a": 5.473, "c": 7.869}, "sites": [["Eu", "4b", 0, 0.5, 0.25], ["Ti", "4c", 0, 0, 0], ["O", "4a", 0, 0, 0.25], ["O", "8h", 0.2073, 0.7073, 0]], "relaxed_in": "r²SCAN", "starting_structure": "a calculated one from the Materials Project"}, "ground_state": {"method": "r²SCAN", "program": "dft", "energy_above_hull_meV_per_atom": 0}, "notes_on_the_results": {"notes": ["By their coarse meshes of k-points, the list's energies can be several meV off.", "Spins are opposed in all of the Eu–Eu pairs at 3.87 Å and in all at 3.93 Å. The spins form alternating (101) layers, 2.2 Å apart. The pairs that O bridges at over 140° are Eu–O–Eu at 5.47 Å (180°) and 5.52 Å (170°), all parallel.", "This is the lowest state found from 17 collinear starts. The list's distances and energies, per Eu, are from rougher runs with fewer k-points, on the structure relaxed from parallel spins. With the full k-points, and relaxed only where that promised a gain, this state lies 5.3 meV per Eu below parallel spins. Relaxing this order promised next to no gain, so its structure is the one to which the parallel start relaxed. The list leaves out further states, from +4.8 up.", "r²SCAN puts europium's filled 4f states too high, which often closes a gap. In that functional the crystal's electrons nearly fill whole bands, so the real one may well be a semiconductor."]}}